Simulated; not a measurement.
{"subject": "Diffusion of one Au adatom on Ru(0001), with a full layer of H in fcc hollows", "series": ["Adatoms on Ru(0001), with a full layer of H in fcc hollows, in which the adatom changes"], "substrate": "The cell has Ru₆₄H₁₆ and one adatom, in 10.79 × 10.79 Å at 120°, and is 22.9 Å high. The slab was cut from the bulk crystal, with 4 atomic layers. The lowest 2 are held at the bulk's places. Its lattice constants are r²SCAN+rVV10's. The clean slab was relaxed in each semilocal method, also from one random shake, which found nothing lower by over 0.02 eV.", "method": {"r²SCAN+rVV10": "Plane-wave PAW in the DFT code, with a cutoff of 510 eV (the middle of a smooth one), 3 × 3 k-points centred on Γ, Gaussian smearing of 0.15 eV extrapolated to zero, and a dipole correction. Sites and saddles were run without spin, unless a test of each found a lower magnetic state. Each site and saddle is converged to 0.03 eV/Å on DFT's own forces, and each saddle's DFT curvature along its path is negative or nearly zero, unless a doubt says otherwise. Forces had an SCF tolerance of 1e-6 eV an atom, which is looser than the default. Each energy had the default, and the program's search for lower electronic states.", "rev-vdW-DF2": "Converged in the same way in the same cell, with a cutoff of 510 eV. Its points began at r²SCAN+rVV10's, and it had no search of its own for other sites or paths.", "RPBE": "Converged in the same way in the same cell, with a cutoff of 510 eV. Its points began at r²SCAN+rVV10's, and it had no search of its own for other sites or paths.", "search": "The learned potential PET-MAD-S v1.6.0, corrected to this case's 20 r²SCAN+rVV10 points, proposed the structures. From 6 unlike places it found 3 sites and traced 6 paths between sites. Exchange with the surface's atoms isn't covered. Every energy here is DFT's, but which sites a saddle joins, and the stability of each point in other directions, rest on that corrected potential.", "left_out": "The energies have no zero-point or thermal part, and no spin–orbit coupling. The cell is neutral, and the surface has no defects but those named."}, "known_errors": ["Against 87 measured barriers on flat faces, mostly of metals, r²SCAN+rVV10's median error is 26% (0.08 eV), more often too high than too low, which misses our mark of 20%. Between cases that share an adatom or a substrate and differ by over 0.1 eV, it has the right order in 169 of 186 pairs, with a mean error of 47% of the mean difference. The measurements have errors too, and those of different laboratories sometimes differ severalfold. Only 9 of them aren't on metals (Ge(001), Si(001), TiO2(110), graphene), and there the median error is 31% (0.09 eV), or 26% in PBEsol.", "Against 26 measured adsorption energies of metal atoms, nearly all on metals, r²SCAN+rVV10's median error is 26% (0.53 eV; always guessing the measured median gives 15%), and it binds too strongly in 21. That misses our mark of 10%.", "A harder search from other starts, begun on another potential, was made for 19 random cases of this sort (4 slower ones, on the less symmetric faces above all, had not ended, and may do worse). It changed 1 of 18 barriers by over 0.03 eV (+0.12 eV), and 3 more had a value in only one of the searches. Rearranged structures are only met by chance, and it met one over 0.1 eV below the usual search's lowest in 4 of those cases. In one its lowest site was 0.1 eV (3%) lower.", "Thicker or wider slabs of this sort weren't tried with an adatom."], "meanings": "An adsorption energy is from the clean slab and the free atom, and is negative where the atom binds. A barrier for hopping is the highest saddle on the lowest route that was found from the adatom's lowest site to a copy of it, less that site's energy. A structure counts as rearranged, and not as a site, if an atom of the slab has left its place, or if the adatom lies over 2 Å below where it would touch the slab from above (by covalent radii). Hydrogen isn't counted in that height, and at a site the hydrogens may have turned, and one may have left its atom, by up to 4.2 Å.", "energies_eV": {"barrier for hopping, in the easiest direction": {"r²SCAN+rVV10": 0.291, "rev-vdW-DF2": 0.255, "RPBE": 0.234}, "adsorption energy": {"r²SCAN+rVV10": -2.415, "rev-vdW-DF2": -2.174, "RPBE": -1.425}}, "agreement_between_methods": ["The barrier for hopping spans 0.057 eV among these 3 methods, or 22% of their mean size.", "The adsorption energy spans 0.990 eV among these 3 methods, or 49% of their mean size.", "They agree on the sign of each energy that more than one of them gives."], "rates_per_second": {"about": "At 25, 100, 250 and 400 °C, for crossing one copy of that saddle from the site that its barrier counts from, by transition-state theory with no tunnelling or recrossing. The prefactors haven't been checked against measurements, and an error of 0.1 eV in a barrier changes a rate 49-fold at 25 °C and 5.6-fold at 400 °C.", "hopping, in the easiest direction": {"prefactor": "6.2e12, 7.8e12, 1.1e13, 1.4e13 (assumed to be kT/h, so these rates may be tenfold off or more)", "r²SCAN+rVV10": "7.5e7, 9.1e8, 1.7e10, 9.3e10", "rev-vdW-DF2": "3.0e8, 2.8e9, 3.8e10, 1.7e11", "RPBE": "6.9e8, 5.4e9, 6.1e10, 2.5e11", "fastest_over_slowest": "9.2, 5.9, 3.5, 2.7"}}, "routes_in_r²SCAN+rVV10": {"barrier for hopping, in the easiest direction": "Routes of this height span the whole plane. On the corrected potential one of them has 4 moves, of 1.2, 1.2, 0.3 and 0.3 Å, and advances by (-2.7, 0.0) Å. At its highest saddle it is mostly the surface's atoms that move."}, "sites_and_saddles_in_r²SCAN+rVV10": {"lowest site": {"nearest_neighbours_A": "1 H at 1.79, 2 Ru at 2.69, 2 H at 2.75, 1 Ru at 2.88", "height_over_the_clean_slab's_outermost_atom_A": 1.23, "most_displaced_atom_of_the_slab": "H, by 1.60 Å, with its neighbours 1 Ru at 1.73, 1 Au at 1.79 Å", "adatom's_Bader_charge_e": -0.07, "adatom's_Hirshfeld_moment_muB": 0.0, "change_in_the_work_function_eV": -0.34, "atoms_around_the_adatom_A": "Au 0.00 0.00 0.00; H 0.00 -1.73 -0.45; Ru 1.35 0.46 -2.28; Ru -1.35 0.46 -2.28; H 1.40 2.02 -1.24; H -1.40 2.02 -1.24; Ru 0.00 -1.88 -2.18; H -2.70 -0.33 -1.25; H 2.70 -0.33 -1.25; H 1.36 -2.70 -1.26; H -1.36 -2.70 -1.26; Ru 0.00 2.78 -2.26; Ru 2.72 -1.89 -2.27; Ru -2.72 -1.89 -2.27"}, "saddle of the hop": {"energy_over_the_lowest_site_eV": 0.291, "nearest_neighbours_A": "1 H at 1.79, 1 H at 2.64, 1 Ru at 2.65, 1 Ru at 2.80, 1 H at 2.85, 1 H at 2.86, 1 Ru at 3.00", "height_over_the_clean_slab's_outermost_atom_A": 1.29, "most_displaced_atom_of_the_slab": "H, by 1.12 Å, with its neighbours 1 Ru at 1.79, 1 Au at 1.79, 1 H at 1.87, 1 Ru at 2.00 Å", "adatom's_Bader_charge_e": -0.08, "adatom's_Hirshfeld_moment_muB": 0.0, "change_in_the_work_function_eV": -0.34, "adatom's_rough_share_of_the_motion_along_the_path": 0.18, "atoms_around_the_adatom_A": "Au 0.00 0.00 0.00; H -1.07 -1.05 -0.99; H 1.18 1.97 -1.30; Ru 1.15 0.39 -2.35; Ru -1.56 0.39 -2.30; H 2.50 -0.38 -1.31; H -1.61 1.98 -1.28; Ru -0.20 -1.95 -2.28; H 1.15 -2.75 -1.26; H -2.98 -0.34 -1.31; H -1.53 -2.83 -1.31; Ru -0.22 2.73 -2.32; Ru 2.49 -1.95 -2.32"}, "other site 1": {"energy_over_the_lowest_site_eV": 0.274, "nearest_neighbours_A": "1 H at 2.11, 1 Ru at 2.65, 2 Ru at 2.79", "height_over_the_clean_slab's_outermost_atom_A": 1.23, "most_displaced_atom_of_the_slab": "H, by 1.48 Å, with its neighbours 2 H at 1.77, 2 Ru at 1.82, 1 Ru at 1.92 Å", "adatom's_Bader_charge_e": -0.13, "adatom's_Hirshfeld_moment_muB": 0.0, "change_in_the_work_function_eV": -0.3, "atoms_around_the_adatom_A": "Au 0.00 0.00 0.00; H -1.46 -0.84 -1.28; Ru 1.17 0.68 -2.28; Ru -0.15 -1.68 -2.23; Ru -1.53 0.71 -2.23; H 2.55 -0.08 -1.25; H 1.20 2.25 -1.25; H 1.21 -2.49 -1.21; H -1.55 2.29 -1.21; H -1.50 -2.61 -1.22; H -3.01 0.00 -1.22; Ru 2.52 -1.66 -2.26; Ru -0.18 3.02 -2.26; Ru -2.90 -1.67 -2.23"}}, "clean_surface": {"work_function_eV": {"r²SCAN+rVV10": 5.06, "rev-vdW-DF2": 5.17, "RPBE": 4.83}, "top_layer's_d_band_centre_from_the_Fermi_level_eV": {"r²SCAN+rVV10": {"Ru": -1.83}}}, "free_atom": {"moment_muB": {"r²SCAN+rVV10": 1.0, "rev-vdW-DF2": 1.0, "RPBE": 1.0}}, "run_times": ["r²SCAN+rVV10 relaxation of a clean slab (80 atoms): 441 s on 16 vCPUs (AMD EPYC).", "search for sites and paths on the learned potential PET-MAD-S v1.6.0 (81 atoms): 88 s on 8 vCPUs (AMD EPYC).", "r²SCAN+rVV10 single points that steer the search in the DFT code, 3 runs (81 atoms): 166 to 377 s each on 16 vCPUs (AMD EPYC, Intel Xeon).", "search for sites and paths on the learned potential PET-MAD-S v1.6.0, corrected to the DFT points so far, 4 runs (81 atoms): 193 to 677 s each on 8 vCPUs (AMD EPYC, Intel Xeon).", "r²SCAN+rVV10 points that settle a minimum, and its search for lower states, in the DFT code, 2 runs (81 atoms): 492 to 646 s each on 16 vCPUs (AMD EPYC).", "r²SCAN+rVV10 points that settle a saddle, and its search for lower states, in the DFT code, 2 runs (81 atoms): 776 to 2,215 s each on 16 vCPUs (AMD EPYC, Intel Xeon).", "r²SCAN+rVV10 single point of a clean slab, with the search for lower states, in the DFT code (80 atoms): 426 s on 16 vCPUs (AMD EPYC).", "r²SCAN+rVV10 states of a free atom in the DFT code (1 atoms): 33 s on 8 vCPUs (AMD EPYC).", "rev-vdW-DF2 relaxation of a clean slab, 2 runs (80 atoms): 35 to 281 s each on 16 vCPUs (AMD EPYC).", "rev-vdW-DF2 single point of a clean slab, with the search for lower states, in the DFT code (80 atoms): 289 s on 16 vCPUs (AMD EPYC).", "rev-vdW-DF2 states of a free atom in the DFT code (1 atoms): 26 s on 8 vCPUs (AMD EPYC).", "rev-vdW-DF2 points that settle a minimum, and its search for lower states, in the DFT code, 2 runs (81 atoms): 383 to 696 s each on 16 vCPUs (Intel Xeon, Intel Xeon 6975P-C).", "rev-vdW-DF2 points that settle a saddle, and its search for lower states, in the DFT code, 2 runs (81 atoms): 563 to 744 s each on 16 vCPUs (Intel Xeon).", "RPBE relaxation of a clean slab, 2 runs (80 atoms): 30 to 266 s each on 16 vCPUs (AMD EPYC).", "RPBE single point of a clean slab, with the search for lower states, in the DFT code (80 atoms): 233 s on 16 vCPUs (AMD EPYC).", "RPBE states of a free atom in the DFT code (1 atoms): 12 s on 8 vCPUs (AMD EPYC).", "RPBE points that settle a minimum, and its search for lower states, in the DFT code, 2 runs (81 atoms): 557 to 752 s each on 16 vCPUs (Intel Xeon, Intel Xeon 6975P-C).", "RPBE points that settle a saddle, and its search for lower states, in the DFT code, 2 runs (81 atoms): 566 to 704 s each on 16 vCPUs (AMD EPYC, Intel Xeon)."]}